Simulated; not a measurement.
{"material": "Bi on AlN(10-10)", "family": "contacts to nitride semiconductors", "design": {"semiconductor": "AlN", "face": "(10-10)", "contact": "Bi"}, "name": "Bi on AlN(10-10)", "semiconductor": "AlN", "semiconductor_face": "(10-10)", "contact": "Bi", "contact_structure": "arsenic type", "contact_space_group": "R-3m", "spin": "none, so any magnetic order is left out", "terminating_element": null, "segregated_element": null, "method": "Periodic cells of alternating semiconductor and contact, each with two interfaces and its own orientation of the contact, which takes the strain. The learned potential PET-MAD chose each cell's endings and arrangement. Our DFT code then relaxed all but the semiconductor's middle in r²SCAN (PAW, 480 eV). A barrier joins r²SCAN's Fermi level to the bulk's HSE06 band edges through the electrostatic potential in that middle, with spin–orbit coupling in the valence edge. It and the interface energy are means of the cell's two interfaces. The interface energy is against the bulk semiconductor and the strained contact, whose strain energy is the learned potential's, at the chemical potentials given, which are in the middle of any range that is left free, and against the pure element for any added atoms. That with no reservoir has each cell at the potentials that favour it least, of those that the two crystals allow. A relaxation has settled once its forces are under 0.12 eV/Å and the next step promises under 0.03 eV, or once they are under 0.35 eV/Å and two steps have gained under 0.03 eV.", "check_against_measurements": {"summary": "This method failed its comparison with measurements on such contacts. Against published electron barriers of 13 contacts on GaN and AlN, it was 1.16 eV off (root mean square), though studies of n-type and p-type layers differ by more than that among themselves. Within one study, the difference between two contacts was 1.00 eV off, which is worse than the 0.42 eV of predicting none. AlGaN₂, BN, most compounds and interface energies are unchecked. That comparison came before the search was made to favour stoichiometric faces, and a rerun of most of its cases was still worse than predicting none. The calculated gaps of GaN and AlN are 3.15 and 5.61 eV, against a measured 3.43 (Liu et al., MRS Proceedings) and 6.02 (Physical Review B 82, 075208, 2010). So these values are this method's, and aren't known to be a real contact's.", "properties": {}}, "notes": ["with one cell, the barrier is that of the arrangement found, and another search could give a different one", "every interface is clean and at 0 K; the search lets the outer 3 to 4 Å of each crystal mix, which for a reactive metal can take up most or all of the contact, as that may be only 11 Å thick", "the search is short and can miss the lowest arrangement, and the barriers have no image lowering or band bending", "the k-mesh is shifted to leave out the zone's centre, so states at a band's very edge aren't sampled; a negative barrier means that the Fermi level lies in the band, and its size is rough", "VASP supplied the band edges' small steps from the k-mesh to the true extrema, and the spin–orbit shift", "in choosing the cells, any more or less N than a stoichiometric face has was priced at whichever end of the semiconductor's range of chemical potentials favours it least"], "electron_barrier_eV": 2.81, "hole_barrier_eV": 2.8, "hse06_band_gap_eV": 5.61, "interface_energy_J_per_m2": 2.15, "interface_energy_with_no_reservoir_J_per_m2": 2.15, "values_are": "means over the cells", "cells_without_a_result": 0, "barrier_standard_error_eV": 0.27, "barrier_standard_error_is": "from the 0.27 eV by which such a contact's cells usually scatter", "chemical_potentials_against_the_elements_eV": {"Al": -1.63, "N": -1.63, "Bi": 0.0}, "cells": [{"contact_face": "(01-12)", "contact_strains_percent": [2.8, 1.6], "area_angstrom2": 46.3, "formula": "Al54Bi22N54", "electron_barrier_eV": 2.81, "hole_barrier_eV": 2.8, "interface_energy_J_per_m2": 2.15, "rough_electron_barriers_at_the_semiconductors_upper_and_lower_faces_from_the_field_in_its_middle_eV": [2.75, 2.87], "k_mesh": [6, 4, 1], "largest_force_eV_per_angstrom": 0.114, "relaxation_settled": true, "thickest_mixed_layer_angstrom": 0.0, "contact_atoms": 22, "contact_atoms_over_3.6_angstrom_from_the_semiconductors": 16, "structure_from_the_learned_potential": {"lattice_angstrom": [[0.0, 4.974, 0.0], [-9.318, 0.0, 0.0], [0.026, 1.136, 43.224]], "species": ["Bi", "Bi", "Bi", "Bi", "Bi", "Bi", "Al", "Al", "N", "N", "N", "Al", "Al", "Al", "N", "N", "Al", "N", "N", "N", "Al", "N", "Al", "Al", "N", "N", "N", "Al", "Al", "Al", "Al", "N", "Al", "N", "Al", "N", "Al", "N", "Al", "N", "Al", "N", "Al", "N", "Al", "N", "Al", "N", "Al", "N", "Al", "N", "Al", "N", "Al", "N", "Al", "N", "Al", "N", "Al", "N", "Al", "N", "Al", "N", "Al", "N", "Al", "N", "Al", "N", "Al", "N", "Al", "N", "Al", "N", "Al", "N", "Al", "N", "Al", "N", "Al", "N", "Al", "N", "Al", "N", "Al", "Al", "Al", "N", "N", "N", "Al", "Al", "N", "N", "N", "Al", "N", "N", "N", "Al", "Al", "Al", "Al", "Al", "Al", "N", "N", "N", "Bi", "Bi", "Bi", "Bi", "Bi", "Bi", "Bi", "Bi", "Bi", "Bi", "Bi", "Bi", "Bi", "Bi", "Bi", "Bi"], "cartesian_positions_angstrom": [[-3.114, 1.038, -16.459], [-7.768, 0.997, -16.508], [-5.434, 3.985, -16.533], [-0.792, 3.992, -16.536], [-9.29, 2.024, -13.277], [-6.246, 2.027, -13.274], [-9.307, 4.98, -11.202], [-6.224, 4.981, -11.201], [-9.315, 3.106, -11.209], [-6.218, 3.107, -11.21], [-3.108, 3.102, -11.176], [-3.108, 4.86, -10.944], [-1.58, 2.512, -10.354], [-4.634, 2.512, -10.354], [-1.544, 0.61, -10.323], [-4.671, 0.611, -10.323], [-7.766, 2.501, -10.323], [-7.766, 0.598, -10.305], [-7.766, 3.084, -8.53], [-1.541, 3.082, -8.531], [-7.766, 4.977, -8.5], [-4.67, 3.082, -8.531], [-1.536, 4.976, -8.488], [-4.676, 4.977, -8.488], [-3.105, 0.599, -7.635], [-6.219, 0.602, -7.62], [-9.314, 0.602, -7.618], [-3.106, 2.504, -7.632], [-9.316, 2.499, -7.619], [-6.215, 2.499, -7.621], [-6.213, 0.012, -5.817], [-6.213, 3.087, -5.834], [-3.106, 0.012, -5.822], [-3.106, 3.086, -5.84], [0.002, 0.011, -5.815], [0.0, 3.088, -5.833], [-7.765, 2.501, -4.931], [-7.765, 0.602, -4.931], [-4.659, 2.501, -4.931], [-4.659, 0.602, -4.931], [-1.553, 2.501, -4.931], [-1.553, 0.602, -4.931], [-4.659, 0.014, -3.138], [-4.659, 3.089, -3.138], [-1.553, 0.014, -3.138], [-1.553, 3.089, -3.138], [-7.765, 0.014, -3.138], [-7.765, 3.089, -3.138], [-6.212, 2.501, -2.242], [-6.212, 0.602, -2.242], [-3.106, 2.501, -2.242], [-3.106, 0.602, -2.242], [0.0, 2.501, -2.242], [0.0, 0.602, -2.242], [-3.106, 0.014, -0.448], [-3.106, 3.089, -0.448], [0.0, 0.014, -0.448], [0.0, 3.089, -0.448], [-6.212, 0.014, -0.448], [-6.212, 3.089, -0.448], [-4.659, 2.501, 0.448], [-4.659, 0.602, 0.448], [-1.553, 2.501, 0.448], [-1.553, 0.602, 0.448], [-7.765, 2.501, 0.448], [-7.765, 0.602, 0.448], [-1.553, 0.014, 2.242], [-1.553, 3.089, 2.242], [-7.765, 0.014, 2.242], [-7.765, 3.089, 2.242], [-4.659, 0.014, 2.242], [-4.659, 3.089, 2.242], [-3.106, 2.501, 3.138], [-3.106, 0.602, 3.138], [0.0, 2.501, 3.138], [0.0, 0.602, 3.138], [-6.212, 2.501, 3.138], [-6.212, 0.602, 3.138], [0.0, 0.014, 4.931], [0.0, 3.089, 4.931], [-6.212, 0.014, 4.931], [-6.212, 3.089, 4.931], [-3.106, 0.014, 4.931], [-3.106, 3.089, 4.931], [-1.552, 2.499, 5.814], [-1.557, 0.602, 5.835], [-7.764, 2.501, 5.824], [-7.765, 0.602, 5.834], [-4.659, 2.499, 5.814], [-4.655, 0.602, 5.835], [-1.558, 4.987, 7.62], [-7.764, 4.993, 7.621], [-4.653, 4.987, 7.62], [-1.554, 3.089, 7.62], [-7.764, 3.089, 7.641], [-4.657, 3.088, 7.621], [-9.324, 2.489, 8.498], [-3.105, 2.492, 8.474], [-6.198, 0.598, 8.51], [-3.106, 0.6, 8.558], [-0.013, 0.598, 8.51], [-6.203, 2.49, 8.499], [-0.022, 3.103, 10.34], [-3.105, 3.105, 10.289], [-6.187, 3.102, 10.343], [-3.106, 4.989, 10.37], [-9.283, 4.995, 10.316], [-6.243, 4.995, 10.318], [-1.577, 2.458, 11.106], [-7.764, 2.427, 11.088], [-4.632, 2.457, 11.108], [-4.686, 0.616, 11.2], [-7.764, 0.622, 11.105], [-1.525, 0.616, 11.196], [-0.971, 0.48, 13.519], [-3.115, 2.723, 13.866], [-7.767, 2.331, 13.938], [-5.258, 0.47, 13.53], [-3.094, 2.909, 17.202], [-7.75, 2.968, 17.077], [-0.783, 4.955, 17.065], [-5.398, 4.958, 17.065], [-5.419, 5.354, 20.162], [-0.763, 5.354, 20.158], [-3.089, 2.381, 20.303], [-7.75, 2.374, 20.307], [-7.75, 2.734, 23.55], [-3.09, 2.694, 23.689], [-5.402, 4.735, 23.622], [-0.775, 4.737, 23.622]]}, "structure_relaxed_in_r2scan": {"lattice_angstrom": [[0.0, 4.974, 0.0], [-9.318, 0.0, 0.0], [0.017, 1.434, 43.228]], "species": ["Bi", "Bi", "Bi", "Bi", "Bi", "Bi", "Al", "Al", "N", "N", "N", "Al", "Al", "Al", "N", "N", "Al", "N", "N", "N", "Al", "N", "Al", "Al", "N", "N", "N", "Al", "Al", "Al", "Al", "N", "Al", "N", "Al", "N", "Al", "N", "Al", "N", "Al", "N", "Al", "N", "Al", "N", "Al", "N", "Al", "N", "Al", "N", "Al", "N", "Al", "N", "Al", "N", "Al", "N", "Al", "N", "Al", "N", "Al", "N", "Al", "N", "Al", "N", "Al", "N", "Al", "N", "Al", "N", "Al", "N", "Al", "N", "Al", "N", "Al", "N", "Al", "N", "Al", "N", "Al", "N", "Al", "Al", "Al", "N", "N", "N", "Al", "Al", "N", "N", "N", "Al", "N", "N", "N", "Al", "Al", "Al", "Al", "Al", "Al", "N", "N", "N", "Bi", "Bi", "Bi", "Bi", "Bi", "Bi", "Bi", "Bi", "Bi", "Bi", "Bi", "Bi", "Bi", "Bi", "Bi", "Bi"], "cartesian_positions_angstrom": [[-3.113, 0.959, -16.224], [-7.771, 0.912, -16.386], [-5.428, 3.893, -16.591], [-0.797, 3.894, -16.591], [-9.292, 2.018, -13.268], [-6.239, 2.019, -13.268], [-9.309, 5.001, -11.228], [-6.221, 5.001, -11.228], [-9.312, 3.13, -11.205], [-6.218, 3.13, -11.206], [-3.106, 3.128, -11.162], [-3.106, 4.889, -10.955], [-1.573, 2.53, -10.358], [-4.639, 2.53, -10.358], [-1.541, 0.628, -10.313], [-4.671, 0.628, -10.313], [-7.765, 2.516, -10.326], [-7.765, 0.614, -10.306], [-7.765, 3.095, -8.524], [-1.541, 3.094, -8.524], [-7.765, 4.989, -8.515], [-4.671, 3.094, -8.524], [-1.536, 4.988, -8.498], [-4.676, 4.988, -8.498], [-3.106, 0.605, -7.631], [-6.219, 0.608, -7.616], [-9.311, 0.608, -7.616], [-3.106, 2.511, -7.637], [-9.316, 2.507, -7.625], [-6.214, 2.507, -7.625], [-6.213, 0.014, -5.823], [-6.213, 3.09, -5.828], [-3.106, 0.015, -5.829], [-3.106, 3.089, -5.834], [0.002, 0.014, -5.823], [0.001, 3.09, -5.828], [-7.765, 2.501, -4.931], [-7.765, 0.602, -4.931], [-4.659, 2.501, -4.931], [-4.659, 0.602, -4.931], [-1.553, 2.501, -4.931], [-1.553, 0.602, -4.931], [-4.659, 0.014, -3.138], [-4.659, 3.089, -3.138], [-1.553, 0.014, -3.138], [-1.553, 3.089, -3.138], [-7.765, 0.014, -3.138], [-7.765, 3.089, -3.138], [-6.212, 2.501, -2.242], [-6.212, 0.602, -2.242], [-3.106, 2.501, -2.242], [-3.106, 0.602, -2.242], [0.0, 2.501, -2.242], [0.0, 0.602, -2.242], [-3.106, 0.014, -0.448], [-3.106, 3.089, -0.448], [0.0, 0.014, -0.448], [0.0, 3.089, -0.448], [-6.212, 0.014, -0.448], [-6.212, 3.089, -0.448], [-4.659, 2.501, 0.448], [-4.659, 0.602, 0.448], [-1.553, 2.501, 0.448], [-1.553, 0.602, 0.448], [-7.765, 2.501, 0.448], [-7.765, 0.602, 0.448], [-1.553, 0.014, 2.242], [-1.553, 3.089, 2.242], [-7.765, 0.014, 2.242], [-7.765, 3.089, 2.242], [-4.659, 0.014, 2.242], [-4.659, 3.089, 2.242], [-3.106, 2.501, 3.138], [-3.106, 0.602, 3.138], [0.0, 2.501, 3.138], [0.0, 0.602, 3.138], [-6.212, 2.501, 3.138], [-6.212, 0.602, 3.138], [0.0, 0.014, 4.931], [0.0, 3.089, 4.931], [-6.212, 0.014, 4.931], [-6.212, 3.089, 4.931], [-3.106, 0.014, 4.931], [-3.106, 3.089, 4.931], [-1.552, 2.496, 5.821], [-1.557, 0.599, 5.829], [-7.765, 2.498, 5.83], [-7.765, 0.6, 5.828], [-4.66, 2.496, 5.821], [-4.655, 0.599, 5.829], [-1.558, 4.981, 7.623], [-7.764, 4.986, 7.624], [-4.653, 4.981, 7.623], [-1.552, 3.081, 7.619], [-7.765, 3.082, 7.638], [-4.66, 3.081, 7.619], [-9.321, 2.481, 8.514], [-3.106, 2.485, 8.479], [-6.199, 0.59, 8.498], [-3.106, 0.592, 8.547], [-0.013, 0.591, 8.498], [-6.208, 2.481, 8.514], [-0.022, 3.091, 10.339], [-3.106, 3.097, 10.284], [-6.19, 3.091, 10.339], [-3.105, 4.983, 10.373], [-9.284, 4.985, 10.316], [-6.245, 4.985, 10.316], [-1.58, 2.444, 11.103], [-7.764, 2.42, 11.142], [-4.631, 2.444, 11.102], [-4.688, 0.612, 11.182], [-7.764, 0.611, 11.084], [-1.523, 0.612, 11.183], [-0.897, 0.53, 13.558], [-3.103, 2.668, 13.961], [-7.762, 2.454, 13.984], [-5.309, 0.53, 13.558], [-3.098, 3.02, 17.391], [-7.757, 3.052, 17.301], [-0.789, 5.063, 17.043], [-5.408, 5.063, 17.043], [-5.429, 5.52, 20.125], [-0.767, 5.52, 20.126], [-3.098, 2.557, 20.466], [-7.757, 2.554, 20.415], [-7.754, 2.883, 23.798], [-3.096, 2.836, 23.955], [-5.394, 4.892, 23.598], [-0.797, 4.891, 23.598]]}}], "run_times": ["structure search with the learned potential PET-MAD (130 atoms): 813 s on 16 vCPUs (AMD EPYC).", "r²SCAN relaxation in our DFT code (130 atoms): 207 s on 16 vCPUs (AMD EPYC).", "r²SCAN single point in our DFT code (130 atoms): 297 s on 16 vCPUs (AMD EPYC)."]}